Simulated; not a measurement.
{"formula": "K2Te2", "space_group": "P-62m", "property": "orbital make-up of the electronic states", "method": {"name": "r²SCAN+rVV10, with Löwdin's projections of the states", "program": "our DFT code", "known_error": "In our tests on 61 crystals, our DFT code and VASP agreed within 0.05 eV on a centre and 1 point on a share nine times in ten, but another choice of orbitals often changes a share by 10 to 60% of itself, and typically moves a centre by 0.1 eV, or by 0.3 for an early metal's d and 0.7 for a metal's p."}, "notes": ["Our DFT code projects the states on free atoms' orbitals, made orthogonal by Löwdin's method, and our own script averages over energy, so counts and shares are approximate.", "A shell's centre is the mean energy of the middle 80% of its filled states, over all its element's atoms, and its marks are the means around their 10% and 90% points. Its count includes its share of the bonds, so a formally empty shell has one too.", "Energies are from the valence-band top, and states are counted down to −17 eV. A shell may have gaps between its marks, so its centre is a mean and needn't be a level. Weight in a distant band can pull a mark far out, and the centre too.", "The shares of the highest filled and the lowest empty state are means over any states that are degenerate with them. Those within 0.3 eV can differ, since a flatter band nearby can outweigh that state.", "The rest of the states lies in shells that aren't named, such as most elements' outer s, or in no orbital, as between the atoms. Most metals' empty p shells aren't projected on, so their neighbours' counts and shares take in part of that weight.", "These states are calculated without spin–orbit coupling, which would split Te 5p.", "The remaining notes are on the crystal's structure and ground state.", "A real form can lie above another if it is made at high pressure or temperature. DFT can also misrank two forms, as r²SCAN puts rutile above anatase, and hcp Co above bcc.", "With spin–orbit coupling a gap in r²SCAN+rVV10 is usually too narrow, so it needn't be nearer the real one than the gap without."], "caution": "The crystal's structure or ground state is in some doubt; see the notes after the results.", "values": {"filled_shells": {"K 3p": {"electrons_per_atom": 6.0, "centre_eV": -13.96, "lower_mark_eV": -14.0, "upper_mark_eV": -13.9}, "Te 5s": {"electrons_per_atom": 1.8, "centre_eV": -10.28, "lower_mark_eV": -11.4, "upper_mark_eV": -8.7}, "Te 5p": {"electrons_per_atom": 4.8, "centre_eV": -1.65, "lower_mark_eV": -3.5, "upper_mark_eV": -0.4}}, "shares_within_0.3_eV_of_the_valence_band_top_percent": {"Te 5p": 97, "the rest": 3}, "shares_within_0.3_eV_of_the_conduction_band_bottom_percent": {"Te 5p": 84, "Te 5s": 10, "the rest": 6}, "shares_of_the_highest_filled_state_percent": {"Te 5p": 98, "the rest": 2}, "shares_of_the_lowest_empty_state_percent": {"Te 5p": 78, "Te 5s": 12, "the rest": 10}}, "structure": {"cell": {"a": 9.464, "c": 6.473}, "sites": [["K", "3f", 0.3198, 0, 0], ["K", "3g", 0.6536, 0, 0.5], ["Te", "2e", 0, 0, 0.284], ["Te", "4h", "1/3", "2/3", 0.2172]], "relaxed_in": "r²SCAN+rVV10", "starting_structure": "a calculated one from the Materials Project"}, "ground_state": {"method": "r²SCAN+rVV10", "program": "our DFT code", "energy_above_hull_meV_per_atom": 22, "magnetic_order": "none"}, "notes_on_the_results": {"notes": ["The highest energy at which K 3p holds most of the states is −13.87 eV, and the next band begins 2.25 eV above that.", "The remaining notes are on the crystal's structure and ground state.", "The crystal lies 22 meV per atom above another structure of this formula, one built by analogy with a form of RbTe, in space group Pbam.", "In r²SCAN+rVV10, a gap as narrow as this crystal's is often half the real one, or less."]}, "run_times": {"this_property": ["Our DFT code, r²SCAN+rVV10 single point with density of states (12 atoms, 80 k-points, 441-point k-mesh for the density of states): 35 s on 16 vCPUs (AMD EPYC)."]}}